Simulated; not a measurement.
{"formula": "LiCdP", "space_group": "F-43m", "property": "the gap and the moments in a hybrid functional", "method": {"name": "a hybrid functional, starting from the crystal as relaxed in r²SCAN", "program": "dft", "settings": {"hybrid": "PBE0"}, "run_in": "PBE0", "as_run": ["The DFT code calculated the crystal as relaxed in r²SCAN, with no atom moved, in PBE0, which has 25% exact exchange at every range, with the rest of exchange and correlation from PBE."], "in_general": "Bands and any moments are made self-consistent in the hybrid from the ground state's magnetic order, with atoms held and without spin–orbit coupling. The less a crystal screens, the more exact exchange it needs. In our tests against 125 nonmagnetic solids' measured gaps, HSE06 was mostly nearer where PBE0 gave under 5 eV, which averaged 0.5 too wide. PBE0 was nearer above. Beyond 6.5 eV both fell short. The DFT code gives the levels and the moments, and our own scripts find the band edges among them."}, "notes": ["The DFT code calculated the crystal as relaxed in r²SCAN, with no atom moved, in PBE0, which has 25% exact exchange at every range, with the rest of exchange and correlation from PBE."], "structure": {"cell": {"a": 6.092}, "sites": [["Li", "4a", 0, 0, 0], ["Cd", "4b", 0.5, 0.5, 0.5], ["P", "4c", 0.25, 0.25, 0.25]], "relaxed_in": "r²SCAN", "starting_structure": "a calculated one from the Open Quantum Materials Database"}, "values": {"band_gap_by_PBE0_in_eV": 2.0}, "notes_on_the_results": {"notes": ["Band gap (PBE0): 2.00 eV, direct, at Γ. r²SCAN's own gap is 1.11 eV, and direct."]}, "run_times": {"this_calculation": ["PBE0 single point with band energies (3 atoms, 7×7×7 k-mesh, bands at 2 k-points): 34 s on 16 vCPUs (Intel Xeon)."]}}